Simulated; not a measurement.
{"formula": "Co5RhPt2", "space_group": "I4mm", "property": "magnetocrystalline anisotropy and orbital moments", "method": {"name": "r²SCAN with spin–orbit coupling, in the projected form, by second variation, summed by tetrahedra, without the spins' canting", "program": "dft", "known_error": "On 20 ferromagnetic metals in our tests, given their measured structures and orders, it had the measured easy direction for 16 and the anisotropy constant within a factor of two for 10, but another order can reverse its sign. r²SCAN has no unique form for spins that can tilt. On 60 random magnets with small cells, in the DFT code but with smearing, older PAW data and coarser k-meshes, the spin–orbit part in its multicollinear form, which we trust less, differed from the projected form's by a median of 21%, and had the other sign for 6."}, "notes": ["With so heavy an element, second variation can be a third off a self-consistent result.", "The anisotropy is for 0 K, and includes the dipolar energy. We haven't tested the orbital moments against measurements.", "An element's sites are numbered as they come in the structure.", "The remaining notes are on the crystal's structure and ground state.", "r²SCAN puts the magnetic metals Cr, Fe and Co too low in energy beside many of their compounds, so one that has been made can seem unstable, most of all where that element is among its competing phases.", "The magnetic orders were compared without spin–orbit coupling, which is strong on Rh, and can change which is lowest.", "r²SCAN can give a metal moments that are too large, or that the real one lacks, and can choose the wrong order."], "structure": {"cell": {"a": 5.392, "c": 6.955}, "sites": [["Co", "2a", 0, 0, 0], ["Co", "8c", 0.2225, 0.2225, 0.2753], ["Rh", "2a", 0, 0, 0.567], ["Pt", "4b", 0, 0.5, 0.0251]], "relaxed_in": "r²SCAN", "starting_structure": "a calculated one from the Alexandria database"}, "values": {"anisotropy_constant_MJ_per_m3": -3.45, "anisotropy_energy_meV_per_magnetic_atom": -0.44, "easy_plane_at_right_angles_to": "c", "direction_is_clear_of_the_k_point_error": true, "field_that_turns_it_out_of_the_plane_T": 6.3, "spin_magnetisation_T": 1.38, "orbital_moments_μB": {"spins along c": {"Co1": 0.048, "Co2": 0.087, "Rh": 0.032, "Pt": 0.101}, "spins along a": {"Co1": 0.072, "Co2": 0.089, "Rh": 0.055, "Pt": 0.099}}}, "ground_state": {"method": "r²SCAN", "program": "dft", "energy_above_hull_meV_per_atom": 34, "magnetic_order": "ferromagnetic"}, "notes_on_the_results": {"notes": ["Spin–orbit coupling is added to the collinear state by second variation. In r²SCAN the spin moments within atomic spheres are Co1 2.10, Co2 2.19, Rh 0.95, Pt 0.39 μB. The magnetic atoms are taken to be those of Co1 and Co2.", "The spins lie in the plane at right angles to c. Along c they cost 0.44 meV per magnetic atom more, so K = −3.45 MJ/m³, to within about 0.19 from the k-points and how they are summed.", "In meV per magnetic atom, the energy along a less that along c is made of −0.381 from spin–orbit coupling in second variation with smearing, −0.048 from removing the smearing and −0.006 from the dipolar fields between the atoms (without a sample's shape). Half the change in each element's spin–orbit energy is Co −0.315, Rh +0.092, Pt −0.163. That splits what two elements cause together equally between them, and would add up to the first part if second order were exact.", "Orbital moments are means over a site's atoms, projected on orthogonalised (Löwdin) atomic orbitals, in second variation, and positive where parallel to the atom's spin.", "As a magnet it has no easy axis, and so no magnetic hardness.", "The dipolar part is summed over the spin density of the run without spin–orbit coupling. It leaves out each atom's field on itself, taking an atom to be all the points that lie nearest to it.", "In its projected form, r²SCAN sees the spin density only along the direction that is being tested, so a tilt of the spins away from that direction has no exchange field. Symmetry lets the spins cant when they lie along some of these directions. The projected form leaves out the energy of that canting, which can exceed the whole anisotropy, and reverse its sign.", "The finest k-mesh has 9,261 points. The directions' energies are summed on it by tetrahedra, which have no smearing but converge more slowly with the k-mesh. The density, the spin and orbital moments and the elements' shares have a Gaussian smearing of 0.1 eV. The PAW data and the cutoff, of 627 eV, are the defaults of the DFT code."]}, "run_times": {"this_property": ["r²SCAN single point (8 atoms, 7×7×7 k-mesh, spin-polarised): 28 s on 4 vCPUs (Intel Xeon).", "NumPy and SciPy, dipolar sum over the spin density: 4 s on 4 vCPUs (Intel Xeon).", "r²SCAN single point with force-theorem magnetic anisotropy, continued from the converged state, 2 runs (8 atoms, 7×7×7 k-mesh, spin-polarised): 5.0 min (14×14×14 k-mesh for the non-self-consistent bands) and 11 min (21×21×21 k-mesh for the non-self-consistent bands) on 4 vCPUs (Intel Xeon).", "Together these used 68 vCPU-minutes."]}}